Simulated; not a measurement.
{"material": "amorphous Y₀.₈Ga₀.₂O₀.₉₁N₀.₃₉ on 4H-SiC", "family": "amorphous insulators on GaN and silicon carbide", "design": {"channel": "4H-SiC", "host": "Y", "guest": "Ga", "share": 0.2, "nitrogen": 0.3}, "what": "one periodic stack of amorphous Y₀.₈Ga₀.₂O₀.₉₁N₀.₃₉ and 4H-SiC(0001), with two interfaces", "formula": "Ga9Y36C120H24N21O48Si120", "method": "Quenched from the melt with the learned potential PET-MAD, and partly relaxed in r²SCAN with the channel's inner planes held. The barriers use this stack's line-up, HSE06 edges for the channel, and dielectric-dependent PBE0 edges for the vibrating glass. The channel is two mirrored halves, whose backs are capped with hydrogen and face each other across a gap.", "check_against_measurements": {"summary": "Barriers for holes were compared with 18 photoemission values from three groups, mostly of simple oxides on GaN. A change of insulator within one group's values was 0.63 eV off, against 1.03 eV for predicting no change, but among the metal oxides alone it was hardly better than predicting no change. Barriers for electrons failed the same check (1.6 eV off, no better than no change), and oxynitrides, the interface's own dipole and the other properties are unchecked.", "properties": {"barrier for holes": {"bar": "missed, with an error in a change of 0.63 eV, where 0.5 was allowed and predicting no change gives 1.03", "least_change_taken_as_resolved": "0.65 eV"}}, "failed": {"barrier for electrons": "an error in a change of 1.63 eV, against a bar of 0.50 and 1.60 for predicting no change"}}, "known_limit": "Against 12 measured cases on GaN and SiC, ten of this method's conduction edges were within about 0.8 eV, as often high as low. MgO's was about 3 eV too low, and that of an oxide of Al and Ti 1.5 eV too high. So a change in the barrier for electrons between insulators was no better than predicting none.", "caveats": ["By our own rule, a cell is partly crystallised if its cations' strongest Bragg peak is over half a perfect crystal's. Glassy ones have 0.15 to 0.4 of it, and some lie between.", "The hybrid's gaps of these glasses can miss those of real films by about 2 eV either way. Silica's is 9.9 eV against a measured 8.9 (Afanas'ev and Stesmans, 2000), and MgO's barriers on GaN are 2.3 eV for holes and 0.1 for electrons, against a measured 1.2 and 2.8 (Supardan and colleagues, 2019)."], "quench_ps": 13.8, "partly_crystallised": false, "strongest_bragg_peak_of_the_cations": 0.303, "barriers_ev": {"electrons": 0.271, "holes": 0.396}, "r2scan_gap_at_one_k_point_ev": 1.147, "largest_force_left_ev_angstrom": 0.344, "structure_from_learned_potential": {"lattice_angstrom": [[9.228, 5.328, 0.0], [-9.228, 5.328, 0.0], [0.0, 0.0, 47.555]], "sites_fractional": [["Si", 0.9968, 0.5015, 0.5753], ["Si", 0.1663, 0.8377, 0.5789], ["Si", 0.997, 0.0001, 0.5767], ["Si", 0.161, 0.3361, 0.579], ["Si", 0.3313, 0.6687, 0.5755], ["Si", 0.3297, 0.1685, 0.5761], ["Si", 0.493, 0.4994, 0.5757], ["Si", 0.6611, 0.8319, 0.5723], ["Si", 0.4975, 0.0025, 0.5753], ["Si", 0.6648, 0.3359, 0.5782], ["Si", 0.8251, 0.6704, 0.5797], ["Si", 0.8259, 0.1597, 0.5778], ["C", 0.1648, 0.6695, 0.5631], ["C", 0.3309, 0.0024, 0.5628], ["C", 0.1632, 0.1697, 0.5642], ["C", 0.3271, 0.4989, 0.5632], ["C", 0.4966, 0.8362, 0.5619], ["C", 0.4978, 0.3343, 0.5632], ["C", 0.6611, 0.6643, 0.5625], ["C", 0.8312, 0.9997, 0.5625], ["C", 0.6658, 0.1692, 0.5637], ["C", 0.8288, 0.5037, 0.5642], ["C", 0.9956, 0.8326, 0.5644], ["C", 0.9938, 0.3299, 0.564], ["Si", 0.1662, 0.6676, 0.5236], ["Si", 0.3325, 0.0002, 0.5235], ["Si", 0.1661, 0.1675, 0.524], ["Si", 0.3315, 0.499, 0.5235], ["Si", 0.4994, 0.8338, 0.5226], ["Si", 0.4999, 0.3333, 0.5236], ["Si", 0.6664, 0.6661, 0.5231], ["Si", 0.8331, 0.0, 0.523], ["Si", 0.667, 0.168, 0.5238], ["Si", 0.8321, 0.5011, 0.5241], ["Si", 0.9991, 0.8325, 0.5243], ["Si", 0.9989, 0.3322, 0.524], ["C", 0.1667, 0.5, 0.5102], ["C", 0.3333, 0.8333, 0.5102], ["C", 0.1667, 1.0, 0.5102], ["C", 0.3333, 0.3333, 0.5102], ["C", 0.5, 0.6667, 0.5102], ["C", 0.5, 0.1667, 0.5102], ["C", 0.6667, 0.5, 0.5102], ["C", 0.8333, 0.8333, 0.5102], ["C", 0.6667, 1.0, 0.5102], ["C", 0.8333, 0.3333, 0.5102], ["C", 0.0, 0.6667, 0.5102], ["C", 0.0, 0.1667, 0.5102], ["Si", 0.1667, 0.5, 0.4704], ["Si", 0.3333, 0.8333, 0.4704], ["Si", 0.1667, 1.0, 0.4704], ["Si", 0.3333, 0.3333, 0.4704], ["Si", 0.5, 0.6667, 0.4704], ["Si", 0.5, 0.1667, 0.4704], ["Si", 0.6667, 0.5, 0.4704], ["Si", 0.8333, 0.8333, 0.4704], ["Si", 0.6667, 1.0, 0.4704], ["Si", 0.8333, 0.3333, 0.4704], ["Si", 0.0, 0.6667, 0.4704], ["Si", 0.0, 0.1667, 0.4704], ["C", 0.1667, 0.6667, 0.4571], ["C", 0.3333, 0.0, 0.4571], ["C", 0.1667, 0.1667, 0.4571], ["C", 0.3333, 0.5, 0.4571], ["C", 0.5, 0.8333, 0.4571], ["C", 0.5, 0.3333, 0.4571], ["C", 0.6667, 0.6667, 0.4571], ["C", 0.8333, 0.0, 0.4571], ["C", 0.6667, 0.1667, 0.4571], ["C", 0.8333, 0.5, 0.4571], ["C", 0.0, 0.8333, 0.4571], ["C", 0.0, 0.3333, 0.4571], ["Si", 0.1667, 0.6667, 0.4174], ["Si", 0.3333, 0.0, 0.4174], ["Si", 0.1667, 0.1667, 0.4174], ["Si", 0.3333, 0.5, 0.4174], ["Si", 0.5, 0.8333, 0.4174], ["Si", 0.5, 0.3333, 0.4174], ["Si", 0.6667, 0.6667, 0.4174], ["Si", 0.8333, 0.0, 0.4174], ["Si", 0.6667, 0.1667, 0.4174], ["Si", 0.8333, 0.5, 0.4174], ["Si", 0.0, 0.8333, 0.4174], ["Si", 0.0, 0.3333, 0.4174], ["C", 1.0, 0.5, 0.4043], ["C", 0.1667, 0.8333, 0.4043], ["C", 0.0, 0.0, 0.4043], ["C", 0.1667, 0.3333, 0.4043], ["C", 0.3333, 0.6667, 0.4043], ["C", 0.3333, 0.1667, 0.4043], ["C", 0.5, 0.5, 0.4043], ["C", 0.6667, 0.8333, 0.4043], ["C", 0.5, 1.0, 0.4043], ["C", 0.6667, 0.3333, 0.4043], ["C", 0.8333, 0.6667, 0.4043], ["C", 0.8333, 0.1667, 0.4043], ["Si", 1.0, 0.5, 0.3645], ["Si", 0.1667, 0.8333, 0.3645], ["Si", 0.0, 0.0, 0.3645], ["Si", 0.1667, 0.3333, 0.3645], ["Si", 0.3333, 0.6667, 0.3645], ["Si", 0.3333, 0.1667, 0.3645], ["Si", 0.5, 0.5, 0.3645], ["Si", 0.6667, 0.8333, 0.3645], ["Si", 0.5, 1.0, 0.3645], ["Si", 0.6667, 0.3333, 0.3645], ["Si", 0.8333, 0.6667, 0.3645], ["Si", 0.8333, 0.1667, 0.3645], ["C", 0.1667, 0.6667, 0.3512], ["C", 0.3333, 0.0, 0.3512], ["C", 0.1667, 0.1667, 0.3512], ["C", 0.3333, 0.5, 0.3512], ["C", 0.5, 0.8333, 0.3512], ["C", 0.5, 0.3333, 0.3512], ["C", 0.6667, 0.6667, 0.3512], ["C", 0.8333, 0.0, 0.3512], ["C", 0.6667, 0.1667, 0.3512], ["C", 0.8333, 0.5, 0.3512], ["C", 0.0, 0.8333, 0.3512], ["C", 0.0, 0.3333, 0.3512], ["H", 0.1667, 0.6667, 0.3287], ["H", 0.3333, 0.0, 0.3287], ["H", 0.1667, 0.1667, 0.3287], ["H", 0.3333, 0.5, 0.3287], ["H", 0.5, 0.8333, 0.3287], ["H", 0.5, 0.3333, 0.3287], ["H", 0.6667, 0.6667, 0.3287], ["H", 0.8333, 0.0, 0.3287], ["H", 0.6667, 0.1667, 0.3287], ["H", 0.8333, 0.5, 0.3287], ["H", 0.0, 0.8333, 0.3287], ["H", 0.0, 0.3333, 0.3287], ["Si", 0.0047, 0.4997, 0.0008], ["Si", 0.1686, 0.8365, 0.9984], ["Si", 0.0047, 0.0018, 0.9988], ["Si", 0.1664, 0.3354, 0.0002], ["Si", 0.3405, 0.6783, 0.9979], ["Si", 0.3389, 0.1742, 0.999], ["Si", 0.5029, 0.5023, 0.0015], ["Si", 0.669, 0.8365, 0.9987], ["Si", 0.506, 0.0084, 0.0002], ["Si", 0.672, 0.3366, 0.9996], ["Si", 0.8372, 0.6714, 0.998], ["Si", 0.8362, 0.1675, 0.9982], ["C", 0.1704, 0.671, 0.0126], ["C", 0.3354, 0.0039, 0.0124], ["C", 0.1699, 0.1693, 0.0129], ["C", 0.3349, 0.5055, 0.0127], ["C", 0.5052, 0.8401, 0.0132], ["C", 0.5047, 0.3361, 0.0138], ["C", 0.6695, 0.6706, 0.0131], ["C", 0.8366, 0.0011, 0.0124], ["C", 0.6721, 0.1711, 0.0134], ["C", 0.8376, 0.5037, 0.0128], ["C", 0.0036, 0.8362, 0.013], ["C", 0.9996, 0.3329, 0.0145], ["Si", 0.1675, 0.6678, 0.0524], ["Si", 0.3332, 0.0004, 0.0523], ["Si", 0.1669, 0.1671, 0.0525], ["Si", 0.3328, 0.5009, 0.0525], ["Si", 0.5009, 0.8343, 0.0525], ["Si", 0.5008, 0.3334, 0.053], ["Si", 0.6676, 0.6679, 0.0525], ["Si", 0.8339, 0.0001, 0.0522], ["Si", 0.6681, 0.1676, 0.0527], ["Si", 0.834, 0.5007, 0.0524], ["Si", 0.0006, 0.8337, 0.0524], ["Si", 0.9998, 0.3327, 0.0532], ["C", 0.1667, 0.5, 0.0661], ["C", 0.3333, 0.8333, 0.0661], ["C", 0.1667, 1.0, 0.0661], ["C", 0.3333, 0.3333, 0.0661], ["C", 0.5, 0.6667, 0.0661], ["C", 0.5, 0.1667, 0.0661], ["C", 0.6667, 0.5, 0.0661], ["C", 0.8333, 0.8333, 0.0661], ["C", 0.6667, 1.0, 0.0661], ["C", 0.8333, 0.3333, 0.0661], ["C", 0.0, 0.6667, 0.0661], ["C", 0.0, 0.1667, 0.0661], ["Si", 0.1667, 0.5, 0.1059], ["Si", 0.3333, 0.8333, 0.1059], ["Si", 0.1667, 1.0, 0.1059], ["Si", 0.3333, 0.3333, 0.1059], ["Si", 0.5, 0.6667, 0.1059], ["Si", 0.5, 0.1667, 0.1059], ["Si", 0.6667, 0.5, 0.1059], ["Si", 0.8333, 0.8333, 0.1059], ["Si", 0.6667, 1.0, 0.1059], ["Si", 0.8333, 0.3333, 0.1059], ["Si", 0.0, 0.6667, 0.1059], ["Si", 0.0, 0.1667, 0.1059], ["C", 0.1667, 0.6667, 0.1192], ["C", 0.3333, 0.0, 0.1192], ["C", 0.1667, 0.1667, 0.1192], ["C", 0.3333, 0.5, 0.1192], ["C", 0.5, 0.8333, 0.1192], ["C", 0.5, 0.3333, 0.1192], ["C", 0.6667, 0.6667, 0.1192], ["C", 0.8333, 0.0, 0.1192], ["C", 0.6667, 0.1667, 0.1192], ["C", 0.8333, 0.5, 0.1192], ["C", 0.0, 0.8333, 0.1192], ["C", 0.0, 0.3333, 0.1192], ["Si", 0.1667, 0.6667, 0.1589], ["Si", 0.3333, 0.0, 0.1589], ["Si", 0.1667, 0.1667, 0.1589], ["Si", 0.3333, 0.5, 0.1589], ["Si", 0.5, 0.8333, 0.1589], ["Si", 0.5, 0.3333, 0.1589], ["Si", 0.6667, 0.6667, 0.1589], ["Si", 0.8333, 0.0, 0.1589], ["Si", 0.6667, 0.1667, 0.1589], ["Si", 0.8333, 0.5, 0.1589], ["Si", 0.0, 0.8333, 0.1589], ["Si", 0.0, 0.3333, 0.1589], ["C", 1.0, 0.5, 0.172], ["C", 0.1667, 0.8333, 0.172], ["C", 0.0, 0.0, 0.172], ["C", 0.1667, 0.3333, 0.172], ["C", 0.3333, 0.6667, 0.172], ["C", 0.3333, 0.1667, 0.172], ["C", 0.5, 0.5, 0.172], ["C", 0.6667, 0.8333, 0.172], ["C", 0.5, 1.0, 0.172], ["C", 0.6667, 0.3333, 0.172], ["C", 0.8333, 0.6667, 0.172], ["C", 0.8333, 0.1667, 0.172], ["Si", 1.0, 0.5, 0.2118], ["Si", 0.1667, 0.8333, 0.2118], ["Si", 0.0, 0.0, 0.2118], ["Si", 0.1667, 0.3333, 0.2118], ["Si", 0.3333, 0.6667, 0.2118], ["Si", 0.3333, 0.1667, 0.2118], ["Si", 0.5, 0.5, 0.2118], ["Si", 0.6667, 0.8333, 0.2118], ["Si", 0.5, 1.0, 0.2118], ["Si", 0.6667, 0.3333, 0.2118], ["Si", 0.8333, 0.6667, 0.2118], ["Si", 0.8333, 0.1667, 0.2118], ["C", 0.1667, 0.6667, 0.225], ["C", 0.3333, 0.0, 0.225], ["C", 0.1667, 0.1667, 0.225], ["C", 0.3333, 0.5, 0.225], ["C", 0.5, 0.8333, 0.225], ["C", 0.5, 0.3333, 0.225], ["C", 0.6667, 0.6667, 0.225], ["C", 0.8333, 0.0, 0.225], ["C", 0.6667, 0.1667, 0.225], ["C", 0.8333, 0.5, 0.225], ["C", 0.0, 0.8333, 0.225], ["C", 0.0, 0.3333, 0.225], ["H", 0.1667, 0.6667, 0.2475], ["H", 0.3333, 0.0, 0.2475], ["H", 0.1667, 0.1667, 0.2475], ["H", 0.3333, 0.5, 0.2475], ["H", 0.5, 0.8333, 0.2475], ["H", 0.5, 0.3333, 0.2475], ["H", 0.6667, 0.6667, 0.2475], ["H", 0.8333, 0.0, 0.2475], ["H", 0.6667, 0.1667, 0.2475], ["H", 0.8333, 0.5, 0.2475], ["H", 0.0, 0.8333, 0.2475], ["H", 0.0, 0.3333, 0.2475], ["N", 0.8126, 0.5389, 0.7295], ["N", 0.2666, 0.0184, 0.757], ["Ga", 0.4108, 0.2175, 0.7488], ["O", 0.4964, 0.4927, 0.9676], ["O", 0.0154, 0.3016, 0.6809], ["Y", 0.4682, 0.5066, 0.8677], ["O", 0.3401, 0.1843, 0.9652], ["Y", 0.6577, 0.0727, 0.8194], ["O", 0.0412, 0.3339, 0.8391], ["N", 0.8056, 0.9966, 0.8072], ["N", 0.0876, 0.1946, 0.7507], ["O", 0.1584, 0.3495, 0.6138], ["O", 0.1951, 0.615, 0.6547], ["O", 0.8157, 0.1327, 0.6123], ["Ga", 0.8968, 0.3901, 0.8265], ["O", 0.8422, 0.663, 0.9092], ["O", 0.5, 0.0065, 0.6098], ["O", 0.0537, 0.9515, 0.7168], ["N", 0.4349, 0.3865, 0.7314], ["O", 0.685, 0.5938, 0.8496], ["Y", 0.5042, 0.7433, 0.6999], ["O", 0.5088, 0.5463, 0.9115], ["Y", 0.6962, 0.1945, 0.9328], ["N", 0.336, 0.612, 0.8625], ["N", 0.85, 0.1747, 0.9624], ["Y", 0.1501, 0.0282, 0.643], ["Ga", 0.0543, 0.7265, 0.8243], ["N", 0.0935, 0.9174, 0.8294], ["Y", 0.9572, 0.5514, 0.7653], ["Y", 0.8946, 0.7628, 0.6978], ["N", 0.5627, 0.9589, 0.9106], ["Y", 0.3396, 0.8093, 0.7547], ["O", 0.0349, 0.9977, 0.9068], ["O", 0.6214, 0.3301, 0.9044], ["N", 0.8017, 0.6743, 0.6165], ["Ga", 0.6408, 0.4943, 0.6315], ["O", 0.2005, 0.7458, 0.796], ["Y", 0.9959, 0.6595, 0.6377], ["O", 0.4443, 0.9817, 0.8421], ["O", 0.9023, 0.9425, 0.6683], ["Y", 0.2261, 0.5689, 0.8222], ["Y", 0.5051, 0.1807, 0.8706], ["Y", 0.3702, 0.8294, 0.8821], ["O", 0.5408, 0.787, 0.6544], ["O", 0.3524, 0.6816, 0.6091], ["Y", 0.8114, 0.5105, 0.8758], ["Y", 0.341, 0.5264, 0.641], ["O", 0.1386, 0.3571, 0.9208], ["Ga", 0.041, 0.3109, 0.9551], ["Ga", 0.4928, 0.1656, 0.6273], ["O", 0.9003, 0.8594, 0.7681], ["N", 0.8381, 0.6751, 0.9628], ["Y", 0.0117, 0.2199, 0.7953], ["Y", 0.2879, 0.0039, 0.702], ["Y", 0.677, 0.1873, 0.7539], ["Y", 0.1554, 0.0673, 0.8667], ["O", 0.6666, 0.8419, 0.9639], ["Y", 0.092, 0.528, 0.6942], ["Y", 0.7007, 0.8971, 0.7624], ["Y", 0.6507, 0.4926, 0.937], ["Y", 0.3445, 0.5129, 0.9407], ["Y", 0.3518, 0.8399, 0.642], ["O", 0.1072, 0.8345, 0.6717], ["Y", 0.0118, 0.6342, 0.9359], ["N", 0.7076, 0.3049, 0.8421], ["O", 0.2388, 0.1861, 0.6813], ["Y", 0.8446, 0.855, 0.9337], ["O", 0.5208, 0.0236, 0.966], ["O", 0.8791, 0.6148, 0.8024], ["O", 0.3302, 0.1689, 0.6109], ["N", 0.5406, 0.9869, 0.7783], ["Y", 0.7622, 0.8847, 0.6326], ["O", 0.467, 0.6995, 0.748], ["Ga", 0.3875, 0.371, 0.6918], ["N", 0.5602, 0.4696, 0.6685], ["O", 0.7074, 0.7651, 0.718], ["Y", 0.099, 0.4656, 0.8843], ["O", 0.4031, 0.0633, 0.6589], ["O", 0.2986, 0.0223, 0.8924], ["O", 0.6716, 0.335, 0.9653], ["O", 0.1659, 0.8382, 0.9637], ["O", 0.2356, 0.4298, 0.7918], ["O", 0.4892, 0.5021, 0.6101], ["O", 0.1817, 0.6792, 0.9057], ["O", 0.629, 0.6238, 0.7912], ["Y", 0.2617, 0.439, 0.748], ["O", 0.9939, 0.4977, 0.6093], ["Y", 0.938, 0.3258, 0.6395], ["Y", 0.6845, 0.3838, 0.6939], ["N", 0.0234, 0.5711, 0.8473], ["O", 0.9877, 0.0013, 0.6109], ["O", 0.3577, 0.8371, 0.7073], ["O", 0.0181, 0.4855, 0.9667], ["N", 0.3866, 0.2706, 0.8476], ["Y", 0.6397, 0.5825, 0.7476], ["Ga", 0.5067, 0.8638, 0.9454], ["Ga", 0.0798, 0.0093, 0.7549], ["O", 0.0153, 0.0012, 0.9645], ["O", 0.904, 0.4221, 0.9088], ["O", 0.5251, 0.2613, 0.7812], ["N", 0.8856, 0.4752, 0.669], ["N", 0.8702, 0.3267, 0.787], ["N", 0.6554, 0.3339, 0.6149], ["Y", 0.323, 0.018, 0.8052], ["O", 0.7699, 0.0704, 0.7313], ["Y", 0.6133, 0.4269, 0.8146], ["O", 0.5252, 0.1807, 0.7205], ["Y", 0.8304, 0.7993, 0.813], ["Y", 0.2091, 0.0231, 0.9358], ["Y", 0.9761, 0.1179, 0.7068], ["N", 0.3557, 0.6964, 0.9626], ["N", 0.1762, 0.8498, 0.6142], ["O", 0.3237, 0.5142, 0.6924], ["O", 0.1455, 0.5728, 0.7408]]}, "structure_after_r2scan": {"lattice_angstrom": [[9.228, 5.328, 0.0], [-9.228, 5.328, 0.0], [0.0, 0.0, 47.555]], "sites_fractional": [["Si", 0.9964, 0.4957, 0.5753], ["Si", 0.1669, 0.8318, 0.5791], ["Si", 0.9987, 0.9957, 0.5773], ["Si", 0.1622, 0.3322, 0.5786], ["Si", 0.3308, 0.6629, 0.5757], ["Si", 0.3297, 0.1637, 0.5764], ["Si", 0.4923, 0.4943, 0.5755], ["Si", 0.6611, 0.8295, 0.5671], ["Si", 0.4975, 0.999, 0.5754], ["Si", 0.6633, 0.3301, 0.5779], ["Si", 0.8282, 0.6652, 0.5797], ["Si", 0.8267, 0.1592, 0.5779], ["C", 0.1648, 0.6644, 0.5633], ["C", 0.331, 0.9982, 0.563], ["C", 0.1629, 0.1653, 0.5644], ["C", 0.3281, 0.4956, 0.563], ["C", 0.4959, 0.8322, 0.5619], ["C", 0.497, 0.3306, 0.5631], ["C", 0.6622, 0.6622, 0.5631], ["C", 0.8314, 0.9964, 0.5632], ["C", 0.6652, 0.1647, 0.5635], ["C", 0.8289, 0.4994, 0.5641], ["C", 0.9968, 0.8294, 0.5646], ["C", 0.9947, 0.3265, 0.5637], ["Si", 0.166, 0.6664, 0.5238], ["Si", 0.3326, 0.9999, 0.5237], ["Si", 0.1664, 0.1665, 0.5241], ["Si", 0.331, 0.4979, 0.5235], ["Si", 0.4985, 0.8334, 0.522], ["Si", 0.4991, 0.3321, 0.5236], ["Si", 0.6666, 0.6653, 0.5225], ["Si", 0.8339, 0.0002, 0.5226], ["Si", 0.6668, 0.1676, 0.5238], ["Si", 0.8325, 0.5003, 0.5242], ["Si", 0.9999, 0.8319, 0.5245], ["Si", 0.999, 0.332, 0.5239], ["C", 0.1667, 0.5, 0.5102], ["C", 0.3333, 0.8333, 0.5102], ["C", 0.1667, 1.0, 0.5102], ["C", 0.3333, 0.3333, 0.5102], ["C", 0.5, 0.6667, 0.5102], ["C", 0.5, 0.1667, 0.5102], ["C", 0.6667, 0.5, 0.5102], ["C", 0.8333, 0.8333, 0.5102], ["C", 0.6667, 1.0, 0.5102], ["C", 0.8333, 0.3333, 0.5102], ["C", 0.0, 0.6667, 0.5102], ["C", 0.0, 0.1667, 0.5102], ["Si", 0.1667, 0.5, 0.4704], ["Si", 0.3333, 0.8333, 0.4704], ["Si", 0.1667, 1.0, 0.4704], ["Si", 0.3333, 0.3333, 0.4704], ["Si", 0.5, 0.6667, 0.4704], ["Si", 0.5, 0.1667, 0.4704], ["Si", 0.6667, 0.5, 0.4704], ["Si", 0.8333, 0.8333, 0.4704], ["Si", 0.6667, 1.0, 0.4704], ["Si", 0.8333, 0.3333, 0.4704], ["Si", 0.0, 0.6667, 0.4704], ["Si", 0.0, 0.1667, 0.4704], ["C", 0.1667, 0.6667, 0.4571], ["C", 0.3333, 0.0, 0.4571], ["C", 0.1667, 0.1667, 0.4571], ["C", 0.3333, 0.5, 0.4571], ["C", 0.5, 0.8333, 0.4571], ["C", 0.5, 0.3333, 0.4571], ["C", 0.6667, 0.6667, 0.4571], ["C", 0.8333, 0.0, 0.4571], ["C", 0.6667, 0.1667, 0.4571], ["C", 0.8333, 0.5, 0.4571], ["C", 0.0, 0.8333, 0.4571], ["C", 0.0, 0.3333, 0.4571], ["Si", 0.1667, 0.6667, 0.4174], ["Si", 0.3333, 0.0, 0.4174], ["Si", 0.1667, 0.1667, 0.4174], ["Si", 0.3333, 0.5, 0.4174], ["Si", 0.5, 0.8333, 0.4174], ["Si", 0.5, 0.3333, 0.4174], ["Si", 0.6667, 0.6667, 0.4174], ["Si", 0.8333, 0.0, 0.4174], ["Si", 0.6667, 0.1667, 0.4174], ["Si", 0.8333, 0.5, 0.4174], ["Si", 0.0, 0.8333, 0.4174], ["Si", 0.0, 0.3333, 0.4174], ["C", 1.0, 0.5, 0.4043], ["C", 0.1667, 0.8333, 0.4043], ["C", 0.0, 0.0, 0.4043], ["C", 0.1667, 0.3333, 0.4043], ["C", 0.3333, 0.6667, 0.4043], ["C", 0.3333, 0.1667, 0.4043], ["C", 0.5, 0.5, 0.4043], ["C", 0.6667, 0.8333, 0.4043], ["C", 0.5, 1.0, 0.4043], ["C", 0.6667, 0.3333, 0.4043], ["C", 0.8333, 0.6667, 0.4043], ["C", 0.8333, 0.1667, 0.4043], ["Si", 1.0, 0.5, 0.3645], ["Si", 0.1667, 0.8333, 0.3645], ["Si", 0.0, 0.0, 0.3645], ["Si", 0.1667, 0.3333, 0.3645], ["Si", 0.3333, 0.6667, 0.3645], ["Si", 0.3333, 0.1667, 0.3645], ["Si", 0.5, 0.5, 0.3645], ["Si", 0.6667, 0.8333, 0.3645], ["Si", 0.5, 1.0, 0.3645], ["Si", 0.6667, 0.3333, 0.3645], ["Si", 0.8333, 0.6667, 0.3645], ["Si", 0.8333, 0.1667, 0.3645], ["C", 0.1667, 0.6667, 0.3512], ["C", 0.3333, 0.0, 0.3512], ["C", 0.1667, 0.1667, 0.3512], ["C", 0.3333, 0.5, 0.3512], ["C", 0.5, 0.8333, 0.3512], ["C", 0.5, 0.3333, 0.3512], ["C", 0.6667, 0.6667, 0.3512], ["C", 0.8333, 0.0, 0.3512], ["C", 0.6667, 0.1667, 0.3512], ["C", 0.8333, 0.5, 0.3512], ["C", 0.0, 0.8333, 0.3512], ["C", 0.0, 0.3333, 0.3512], ["H", 0.1667, 0.6667, 0.3287], ["H", 0.3333, 0.0, 0.3287], ["H", 0.1667, 0.1667, 0.3287], ["H", 0.3333, 0.5, 0.3287], ["H", 0.5, 0.8333, 0.3287], ["H", 0.5, 0.3333, 0.3287], ["H", 0.6667, 0.6667, 0.3287], ["H", 0.8333, 0.0, 0.3287], ["H", 0.6667, 0.1667, 0.3287], ["H", 0.8333, 0.5, 0.3287], ["H", 0.0, 0.8333, 0.3287], ["H", 0.0, 0.3333, 0.3287], ["Si", 0.0043, 0.5004, 0.0005], ["Si", 0.1685, 0.8366, 0.9987], ["Si", 0.0013, 0.9981, 0.999], ["Si", 0.1682, 0.3338, 0.0077], ["Si", 0.3382, 0.6757, 0.9983], ["Si", 0.3409, 0.1734, 0.9992], ["Si", 0.5039, 0.5008, 0.0006], ["Si", 0.6679, 0.8339, 0.9993], ["Si", 0.5043, 0.005, 0.0008], ["Si", 0.6706, 0.3331, 0.9999], ["Si", 0.8366, 0.6693, 0.9977], ["Si", 0.8352, 0.1642, 0.9978], ["C", 0.169, 0.6696, 0.0124], ["C", 0.3352, 0.0029, 0.0125], ["C", 0.169, 0.1666, 0.0129], ["C", 0.3353, 0.5035, 0.0127], ["C", 0.5035, 0.837, 0.0134], ["C", 0.5047, 0.3356, 0.0136], ["C", 0.6687, 0.6684, 0.0129], ["C", 0.836, 0.9999, 0.0124], ["C", 0.6717, 0.1684, 0.0133], ["C", 0.8372, 0.5013, 0.0124], ["C", 0.0031, 0.8349, 0.0129], ["C", 0.0003, 0.3322, 0.0136], ["Si", 0.1671, 0.6682, 0.0524], ["Si", 0.3335, 0.0003, 0.0524], ["Si", 0.1666, 0.1656, 0.0534], ["Si", 0.3339, 0.5013, 0.0534], ["Si", 0.5005, 0.8341, 0.0527], ["Si", 0.5014, 0.3335, 0.0529], ["Si", 0.6678, 0.6672, 0.0524], ["Si", 0.833, 0.9992, 0.0522], ["Si", 0.6676, 0.1665, 0.0527], ["Si", 0.8339, 0.5008, 0.0523], ["Si", 0.9998, 0.8329, 0.0523], ["Si", 0.9988, 0.3326, 0.0536], ["C", 0.1667, 0.5, 0.0661], ["C", 0.3333, 0.8333, 0.0661], ["C", 0.1667, 1.0, 0.0661], ["C", 0.3333, 0.3333, 0.0661], ["C", 0.5, 0.6667, 0.0661], ["C", 0.5, 0.1667, 0.0661], ["C", 0.6667, 0.5, 0.0661], ["C", 0.8333, 0.8333, 0.0661], ["C", 0.6667, 1.0, 0.0661], ["C", 0.8333, 0.3333, 0.0661], ["C", 0.0, 0.6667, 0.0661], ["C", 0.0, 0.1667, 0.0661], ["Si", 0.1667, 0.5, 0.1059], ["Si", 0.3333, 0.8333, 0.1059], ["Si", 0.1667, 1.0, 0.1059], ["Si", 0.3333, 0.3333, 0.1059], ["Si", 0.5, 0.6667, 0.1059], ["Si", 0.5, 0.1667, 0.1059], ["Si", 0.6667, 0.5, 0.1059], ["Si", 0.8333, 0.8333, 0.1059], ["Si", 0.6667, 1.0, 0.1059], ["Si", 0.8333, 0.3333, 0.1059], ["Si", 0.0, 0.6667, 0.1059], ["Si", 0.0, 0.1667, 0.1059], ["C", 0.1667, 0.6667, 0.1192], ["C", 0.3333, 0.0, 0.1192], ["C", 0.1667, 0.1667, 0.1192], ["C", 0.3333, 0.5, 0.1192], ["C", 0.5, 0.8333, 0.1192], ["C", 0.5, 0.3333, 0.1192], ["C", 0.6667, 0.6667, 0.1192], ["C", 0.8333, 0.0, 0.1192], ["C", 0.6667, 0.1667, 0.1192], ["C", 0.8333, 0.5, 0.1192], ["C", 0.0, 0.8333, 0.1192], ["C", 0.0, 0.3333, 0.1192], ["Si", 0.1667, 0.6667, 0.1589], ["Si", 0.3333, 0.0, 0.1589], ["Si", 0.1667, 0.1667, 0.1589], ["Si", 0.3333, 0.5, 0.1589], ["Si", 0.5, 0.8333, 0.1589], ["Si", 0.5, 0.3333, 0.1589], ["Si", 0.6667, 0.6667, 0.1589], ["Si", 0.8333, 0.0, 0.1589], ["Si", 0.6667, 0.1667, 0.1589], ["Si", 0.8333, 0.5, 0.1589], ["Si", 0.0, 0.8333, 0.1589], ["Si", 0.0, 0.3333, 0.1589], ["C", 1.0, 0.5, 0.172], ["C", 0.1667, 0.8333, 0.172], ["C", 0.0, 0.0, 0.172], ["C", 0.1667, 0.3333, 0.172], ["C", 0.3333, 0.6667, 0.172], ["C", 0.3333, 0.1667, 0.172], ["C", 0.5, 0.5, 0.172], ["C", 0.6667, 0.8333, 0.172], ["C", 0.5, 1.0, 0.172], ["C", 0.6667, 0.3333, 0.172], ["C", 0.8333, 0.6667, 0.172], ["C", 0.8333, 0.1667, 0.172], ["Si", 1.0, 0.5, 0.2118], ["Si", 0.1667, 0.8333, 0.2118], ["Si", 0.0, 0.0, 0.2118], ["Si", 0.1667, 0.3333, 0.2118], ["Si", 0.3333, 0.6667, 0.2118], ["Si", 0.3333, 0.1667, 0.2118], ["Si", 0.5, 0.5, 0.2118], ["Si", 0.6667, 0.8333, 0.2118], ["Si", 0.5, 1.0, 0.2118], ["Si", 0.6667, 0.3333, 0.2118], ["Si", 0.8333, 0.6667, 0.2118], ["Si", 0.8333, 0.1667, 0.2118], ["C", 0.1667, 0.6667, 0.225], ["C", 0.3333, 0.0, 0.225], ["C", 0.1667, 0.1667, 0.225], ["C", 0.3333, 0.5, 0.225], ["C", 0.5, 0.8333, 0.225], ["C", 0.5, 0.3333, 0.225], ["C", 0.6667, 0.6667, 0.225], ["C", 0.8333, 0.0, 0.225], ["C", 0.6667, 0.1667, 0.225], ["C", 0.8333, 0.5, 0.225], ["C", 0.0, 0.8333, 0.225], ["C", 0.0, 0.3333, 0.225], ["H", 0.1667, 0.6667, 0.2475], ["H", 0.3333, 0.0, 0.2475], ["H", 0.1667, 0.1667, 0.2475], ["H", 0.3333, 0.5, 0.2475], ["H", 0.5, 0.8333, 0.2475], ["H", 0.5, 0.3333, 0.2475], ["H", 0.6667, 0.6667, 0.2475], ["H", 0.8333, 0.0, 0.2475], ["H", 0.6667, 0.1667, 0.2475], ["H", 0.8333, 0.5, 0.2475], ["H", 0.0, 0.8333, 0.2475], ["H", 0.0, 0.3333, 0.2475], ["N", 0.8239, 0.5096, 0.7291], ["N", 0.2745, 0.9979, 0.7581], ["Ga", 0.4197, 0.1922, 0.7485], ["O", 0.4937, 0.4927, 0.9666], ["O", 0.0145, 0.2785, 0.6828], ["Y", 0.4732, 0.4753, 0.8679], ["O", 0.3398, 0.185, 0.9654], ["Y", 0.6532, 0.0343, 0.8205], ["O", 0.0424, 0.2963, 0.8391], ["N", 0.8044, 0.9625, 0.8079], ["N", 0.0848, 0.1658, 0.7503], ["O", 0.1636, 0.3448, 0.6133], ["O", 0.1914, 0.5906, 0.6539], ["O", 0.8213, 0.1337, 0.612], ["Ga", 0.8952, 0.3468, 0.8274], ["O", 0.8542, 0.6317, 0.9088], ["O", 0.4992, 0.9955, 0.6099], ["O", 0.0586, 0.9251, 0.7173], ["N", 0.4331, 0.3549, 0.7299], ["O", 0.6912, 0.5579, 0.8501], ["Y", 0.5143, 0.722, 0.7012], ["O", 0.5245, 0.5425, 0.9104], ["Y", 0.67, 0.1668, 0.9337], ["N", 0.3331, 0.5743, 0.8632], ["N", 0.8432, 0.1697, 0.9621], ["Y", 0.1527, 0.0097, 0.6431], ["Ga", 0.0466, 0.6825, 0.8256], ["N", 0.0906, 0.8746, 0.8303], ["Y", 0.9582, 0.5122, 0.7661], ["Y", 0.8979, 0.7301, 0.7005], ["N", 0.5519, 0.9365, 0.9109], ["Y", 0.337, 0.776, 0.7543], ["O", 0.027, 0.9788, 0.9065], ["O", 0.6181, 0.3098, 0.9043], ["N", 0.8032, 0.6644, 0.6164], ["Ga", 0.6407, 0.4801, 0.6312], ["O", 0.1957, 0.7068, 0.7963], ["Y", 0.9947, 0.6423, 0.6384], ["O", 0.4381, 0.9453, 0.8434], ["O", 0.8968, 0.9084, 0.6692], ["Y", 0.2253, 0.5301, 0.8224], ["Y", 0.4986, 0.1474, 0.8713], ["Y", 0.3642, 0.7978, 0.8827], ["O", 0.5421, 0.7628, 0.6545], ["O", 0.358, 0.6765, 0.609], ["Y", 0.81, 0.4727, 0.8769], ["Y", 0.3501, 0.5198, 0.6413], ["O", 0.147, 0.3411, 0.9251], ["Ga", 0.986, 0.3236, 0.9431], ["Ga", 0.4932, 0.1543, 0.6274], ["O", 0.9125, 0.8351, 0.7694], ["N", 0.839, 0.6728, 0.9622], ["Y", 0.0102, 0.183, 0.795], ["Y", 0.2915, 0.9811, 0.7022], ["Y", 0.6771, 0.1469, 0.7539], ["Y", 0.1514, 0.0331, 0.8666], ["O", 0.6655, 0.8383, 0.9644], ["Y", 0.0956, 0.509, 0.6948], ["Y", 0.6945, 0.8491, 0.7642], ["Y", 0.6548, 0.4836, 0.9373], ["Y", 0.3534, 0.5208, 0.9369], ["Y", 0.349, 0.8232, 0.6424], ["O", 0.1153, 0.8146, 0.6718], ["Y", 0.0295, 0.6468, 0.9359], ["N", 0.7043, 0.2651, 0.8424], ["O", 0.2348, 0.1605, 0.6811], ["Y", 0.8419, 0.8501, 0.9352], ["O", 0.5124, 0.0116, 0.9663], ["O", 0.8749, 0.5741, 0.8029], ["O", 0.3295, 0.1588, 0.6112], ["N", 0.5334, 0.953, 0.7795], ["Y", 0.7676, 0.8591, 0.6343], ["O", 0.4626, 0.6688, 0.7477], ["Ga", 0.387, 0.3463, 0.6909], ["N", 0.5607, 0.4404, 0.6679], ["O", 0.7058, 0.7181, 0.7199], ["Y", 0.1052, 0.43, 0.8832], ["O", 0.4046, 0.0479, 0.6589], ["O", 0.2891, 0.9873, 0.8942], ["O", 0.6669, 0.3257, 0.9656], ["O", 0.1677, 0.8413, 0.9636], ["O", 0.2349, 0.395, 0.7915], ["O", 0.4938, 0.4977, 0.6099], ["O", 0.1834, 0.6355, 0.9071], ["O", 0.6372, 0.607, 0.7907], ["Y", 0.2613, 0.4081, 0.7478], ["O", 0.9909, 0.4854, 0.6091], ["Y", 0.9579, 0.3179, 0.6398], ["Y", 0.6878, 0.3564, 0.6931], ["N", 0.021, 0.5293, 0.8482], ["O", 0.9865, 0.9917, 0.6116], ["O", 0.354, 0.8062, 0.7068], ["O", 0.0175, 0.4873, 0.966], ["N", 0.375, 0.2346, 0.8509], ["Y", 0.6401, 0.5317, 0.7489], ["Ga", 0.5013, 0.8517, 0.9465], ["Ga", 0.0866, 0.9859, 0.7552], ["O", 0.0127, 0.9979, 0.9647], ["O", 0.9031, 0.369, 0.9119], ["O", 0.5621, 0.2756, 0.7761], ["N", 0.8897, 0.4558, 0.6687], ["N", 0.8702, 0.2881, 0.7872], ["N", 0.6519, 0.323, 0.6141], ["Y", 0.3087, 0.9584, 0.8064], ["O", 0.7557, 0.0164, 0.7306], ["Y", 0.6325, 0.4045, 0.8142], ["O", 0.5315, 0.1511, 0.7199], ["Y", 0.8387, 0.7739, 0.8134], ["Y", 0.2053, 0.0267, 0.9364], ["Y", 0.9733, 0.0876, 0.7074], ["N", 0.3493, 0.6859, 0.9629], ["N", 0.1748, 0.8361, 0.6145], ["O", 0.3307, 0.4956, 0.691], ["O", 0.1463, 0.5413, 0.7412]]}, "definitions": "The barrier for holes is the channel's valence edge less the insulator's, and that for electrons is the insulator's conduction edge less the channel's. By our own rule, the glass's valence edge passes over one filled level for every 20 anions, which in oxides usually puts it 0.2 to 0.7 eV under the highest, and with nitrogen can put it further. Its conduction edge passes over up to as many empty levels that are spread over fewer than ten atoms.", "run_times": ["r²SCAN and HSE06 on the channel's crystal (8 atoms): 8 s on 16 vCPUs (Intel Xeon).", "melt, quench and vibrations of the glass with PET-MAD, 6 runs (106 atoms): 1,852 to 4,318 s each on 4 vCPUs (AMD EPYC).", "r²SCAN relaxation of the glass in the DFT code, 6 runs (106 atoms): 170 to 486 s each on 16 vCPUs (Intel Xeon).", "levels of the glass in the DFT code, once with HSE06 and twice with dielectric-dependent PBE0, 6 runs (106 atoms): 339 to 698 s each on 16 vCPUs (Intel Xeon).", "melt and quench of the insulator on the channel with PET-MAD, 10 runs (282 atoms): 1,241 to 2,093 s each on 16 vCPUs (AMD EPYC).", "r²SCAN relaxation of the stack in the DFT code, 10 runs (378 atoms): 230 to 674 s each on 16 vCPUs (Intel Xeon)."]}